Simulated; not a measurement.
{"formula": "VNi5Al4", "space_group": "P4/mmm", "property": "electric field gradients and quadrupole couplings", "method": {"name": "r²SCAN", "program": "our DFT code", "known_error": "In our tests on 74 crystals, none a known magnet or with a U, 83 quadrupole couplings lay typically 10% from the measured ones, but small ones can be far off, and in four salts with nearly degenerate d orbitals Fe's Mössbauer splittings were mostly 1.6 to 3 times too large."}, "notes": ["The gradients are for atoms at rest. Vzz is the tensor's principal value of largest size. A coupling is the size of eQVzz/h, for the isotope's tabulated quadrupole moment Q (Stone, IAEA, INDC(NDS)-0833, 2021). A site's number counts its element's sites in the structure's order.", "The gradients are those of the magnetic state, whose order, uneven filling of the orbitals or slight distortion can give a site a gradient or an asymmetry that the structure's symmetry forbids. Where it makes a site's atoms differ, the largest is given. An NQR line leaves out the hyperfine field of that order, which would split it.", "The remaining notes are on the crystal's structure and ground state.", "r²SCAN can give a metal moments that are too large, or that the real one lacks, and can choose the wrong order."], "caution": "Some of these results are doubtful; see the notes after them.", "values": {"sites": {"V": {"Vzz_1e21_V_per_m2": 0.63, "asymmetry": 0.0, "isotope": "51V", "quadrupole_coupling_size_MHz": 0.797, "highest_NQR_line_MHz": 0.171}, "Ni1": {"Vzz_1e21_V_per_m2": null}, "Ni2": {"Vzz_1e21_V_per_m2": -2.08, "asymmetry": 0.0, "isotope": "61Ni", "quadrupole_coupling_size_MHz": 8.14, "highest_NQR_line_MHz": 4.07}, "Ni3": {"Vzz_1e21_V_per_m2": null}, "Al1": {"Vzz_1e21_V_per_m2": -0.24, "asymmetry": 0.0, "Vzz_axis": "along c", "isotope": "27Al", "quadrupole_coupling_size_MHz": 0.865, "highest_NQR_line_MHz": 0.259}, "Al2": {"Vzz_1e21_V_per_m2": 0.1, "asymmetry": 0.0, "Vzz_axis": "along c", "isotope": "27Al", "quadrupole_coupling_size_MHz": 0.366, "highest_NQR_line_MHz": 0.11}}}, "structure": {"cell": {"a": 2.833, "c": 14.754}, "sites": [["V", "1a", 0, 0, 0], ["Ni", "1d", 0.5, 0.5, 0.5], ["Ni", "2h", 0.5, 0.5, 0.106], ["Ni", "2h", 0.5, 0.5, 0.3043], ["Al", "2g", 0, 0, 0.2044], ["Al", "2g", 0, 0, 0.4019]], "relaxed_in": "r²SCAN", "starting_structure": "a calculated one from the Alexandria database"}, "ground_state": {"method": "r²SCAN", "program": "our DFT code", "energy_above_hull_meV_per_atom": 22, "magnetic_order": "antiferromagnetic", "kind_of_order_is_decided_in_this_method": false}, "notes_on_the_results": {"notes": ["In 10²¹ V/m², Vzz comes out as +0.51 (asymmetry 0.00) at Ni1 and under 0.005 in size at Ni3. That isn't given as a value, since it changes much with the k-points.", "By Löwdin's projections, Al1's p orbital along the axis of Vzz holds 0.91 electrons, and the two across it 0.83 each on average; Al2's p orbital along the axis of Vzz holds 0.83 electrons, and the two across it 0.83 each on average. These counts move charge from anions to cations, so they compare only between sites with like neighbours, and to about 0.03 electron. In our tests an imbalance of under 0.2 electron followed the gradient poorly.", "The gradient at Ni2 is less sure than the known error says. In our repeats of gradients over 0.3 × 10²¹ V/m² that passed our other checks, our DFT code's and VASP's sizes differed by over a quarter at 17 of 48 sites of Ni and 12 of 44 of Ir, against 4% of all others.", "At V and Ni2, a coarser mesh of k-points may change the gradient by up to a quarter, or by 0.04 × 10²¹ V/m² where it is small.", "The remaining notes are on the crystal's structure and ground state.", "The magnetic order is undecided, since the lowest states are too close to rank with confidence."]}, "run_times": {"this_property": ["Our DFT code, r²SCAN single point with electric field gradients, 2 runs (20 atoms, spin-polarised): 57 s (392 k-points) and 2.2 min (968 k-points) on 16 vCPUs (AMD EPYC).", "Our DFT code, r²SCAN single point (20 atoms, 392 k-points, spin-polarised): 72 s on 16 vCPUs (AMD EPYC).", "Together these used 70 vCPU-minutes."]}}